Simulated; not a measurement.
{"formula": "NiF2", "space_group": "Pbcn", "property": "band gap and magnetic moments under pressure", "method": {"name": "r²SCAN+U (U = 2.4 eV on Ni), from cells of slightly less and more volume with the shape and atoms relaxed, at 0 K", "program": "dft", "known_error": "In our tests of r²SCAN on nine mostly stiff crystals without moments, the gap's dE/d ln V was on average 1.0 eV from the measured one and its dE/dP 7 meV per GPa, though a soft crystal's error per GPa can be many times that, and those tests say nothing of a magnet's slopes."}, "notes": ["The remaining notes are on the crystal's structure and ground state.", "In our tests on five chlorides and bromides, the gap in r²SCAN with a U was up to 1.5 eV too narrow. We have tested no fluoride, whose gap may be several eV too narrow.", "r²SCAN+U can choose the wrong magnetic order, or give one to a crystal that really has none."], "caution": "Some of these results are doubtful; see the notes after them.", "structure": {"cell": {"a": 4.548, "b": 5.638, "c": 5.122}, "sites": [["Ni", "4c", 0, 0.1458, 0.25], ["F", "8d", 0.2354, 0.1165, 0.5816]], "relaxed_in": "r²SCAN+U (U = 2.4 eV on Ni)", "starting_structure": "a calculated one from the Alexandria database"}, "values": {"gap_slope_with_pressure_meV_per_GPa": 1.2, "gap_slope_with_log_volume_eV": -0.14, "least_direct_gap_slope_with_log_volume_eV": -0.74, "log_moment_slope_with_log_volume": 0.05, "hydrostatic_bulk_modulus_GPa": 118}, "measured": ["Measured on NiF2 (P42/mnm): bulk modulus 120.7 GPa (adiabatic).", "Measured on NiF2 (P42/mnm): bulk modulus 119.75 GPa (298 K, isothermal)."], "ground_state": {"method": "r²SCAN+U", "program": "dft", "energy_above_hull_meV_per_atom": 10, "band_gap_eV": 4.92, "magnetic_order": "antiferromagnetic"}, "notes_on_the_results": {"notes": ["With 2% less and more volume (steps of 0.02 in ln V), and the shape and atoms relaxed, in the same magnetic order, the pressure changes by +2.45 and −2.25 GPa, which is a bulk modulus of 118 GPa. Each 1% of volume changes a by 0.49%, b by 0.27% and c by 0.25%.", "The r²SCAN+U gap changes by +2 meV when squeezed and by −4 meV when stretched, so dE/d ln V is −0.14 eV and dE/dP is 1.2 meV per GPa.", "The least direct gap changes by +14 meV when squeezed and by −15 meV when stretched, so its dE/d ln V is −0.74 eV and its dE/dP is 6.3 meV per GPa.", "The integral of the spin density's size, which is 0.65 μB per atom, changes by −0.09% when squeezed and by +0.09% when stretched, so d ln m/d ln V is 0.05.", "A slope of under 1 eV in the volume is within the method's error, so even its sign is unsure.", "The remaining notes are on the crystal's structure and ground state.", "The crystal lies 10 meV per atom above another structure of this formula, a measured one (COD 2100985) in space group P4_2/mnm."]}, "run_times": {"this_property": ["r²SCAN+U relaxation in a fixed cell, 6 runs (12 atoms, 300 k-points, spin-polarised): from 12 s (2 steps) to 41 s (4 steps) on 16 vCPUs, summing to 2.4 min.", "r²SCAN+U single point with band energies, 3 runs (12 atoms, 300 k-points, bands at 97 k-points, spin-polarised): 21 to 30 s each on 16 vCPUs (Intel Xeon), summing to 72 s.", "Together these used 58 vCPU-minutes."]}}